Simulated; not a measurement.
{"fragment": "AlBr3", "formula": "AlBr3", "face": "Al₃Ti(110)", "about": "Part of a network of reactions for the thermal atomic layer deposition of Al3Ti on itself. The slab was cut from the crystal at rev-vdW-DF2's lattice (a = 3.833, c = 8.610 Å), and is 8.1 Å thick, with its lowest 57% of atoms held and Al outermost. In rev-vdW-DF2 it had the lowest surface energy of 23 endings of 9 low-index faces that aren't polar, each in its smallest cell, at chemical potentials midway between those of the film's equilibria with its two neighbouring solids. In rev-vdW-DF2's tests of this slab with Cl, CO and an adatom, a finer k-mesh than the energies' moved an energy of adsorption by up to 0.03 eV (1.9%), a wider cell (where the site was the same) by 0.007 eV (0.5%), and more held layers by 0.07 eV (4.5%), where the percentages are of those energies' mean size.", "method": "Plane-wave PAW DFT. rev-vdW-DF2 made the structures and vibrations, from starts that learned potentials proposed, and r²SCAN+rVV10, optB88-vdW and RPBE are single points on those structures. optB88-vdW is close kin to rev-vdW-DF2, so their agreement shows little, and RPBE has no dispersion, so it binds large fragments too weakly. A star marks what is adsorbed. Each fragment is alone in its cell on a clean face, where a film that grows is crowded and rough. Energies are electronic, with no zero-point energy unless they say so. The slab is Al66Ti18, with its lowest 48 atoms held, in a cell of 1.40 nm² by 25 Å, with a dipole correction. Its k-mesh is 2×2 shifted for structures and 3×3 shifted for energies, which are extrapolated from a Gaussian smearing of 0.2 eV. Each energy had a search for lower electronic states. rev-vdW-DF2's also tested for a magnet, and the other methods have spin only where it found one. Free molecules and solids were relaxed in rev-vdW-DF2 too, in cells and meshes of their own, and each method has one cutoff for them and the slab. Atoms count as bonded within 1.22 times the sum of their covalent radii plus 0.1 Å, and hollows of different stacking aren't told apart. Wavenumbers are with the slab held still, so by the reduced mass the stretch of a bond to one of its atoms is too low, by up to about half where that atom is much the lighter.", "search": "The learned potential PET-MAD relaxed 112 starts, which were made by docking it at random sites. It then tried 64 changes to the lowest. Another learned potential relaxed 144 more starts. DFT relaxed 4 of the proposed structures.", "known_errors": ["Against 9 binding energies of H, O and small molecules on Ru, Rh and Ir, derived from measurements, the mean absolute error was 0.33 eV (29% of the mean size) in rev-vdW-DF2, 0.49 (43%) in r²SCAN+rVV10, 0.33 (29%) in optB88-vdW and 0.29 (25%) in RPBE. In rev-vdW-DF2, all of them were too strong. RPBE's error is mostly that of NH₃ and two alkanes, which it binds too weakly or not at all. In rev-vdW-DF2, 7 differences between them of over 0.2 eV (0.61 on average) were 25% off, and 100% had the right sign. So rev-vdW-DF2 missed our pass mark (0.2 eV and 25%, with differences under 50% off and 85% right in sign). Trends between faces are barely tested. No measured case had a halogen, a precursor or a large ligand, or was on Mo or a compound.", "In all 26 whole reactions that were checked against tabulated enthalpies (of metal halides, carbonyls and RuO₄), all four methods put the way from the gaseous precursor to the film too far uphill, by a mean 1.6 to 1.9 eV a molecule (47% to 57% of the mean size). Their spread doesn't show this error, and how it's shared among the steps is unknown.", "A random 75 early fragments were searched again, about three times as hard and from another seed. In rev-vdW-DF2 that found a state over 0.1 eV lower (3% of a mean formation energy) in 6 of them, by at most 0.8 eV. The larger ones among them had had about 50 to 65 starts on PET-MAD, where later ones have 112."], "first_starts_that_became_something_else_on_PET-MAD": {"AlBr2* + Br*": 8, "AlBr* + 2 Br*": 1}, "adsorption_energy_eV": {"reaction": "AlBr3(g) → AlBr3*", "rev-vdW-DF2": -2.2, "r²SCAN+rVV10": -2.27, "optB88-vdW": -2.18, "RPBE": -1.28, "range": "0.99 eV, 50% of their mean size (0.09 eV without RPBE)", "signs": "agree"}, "formation_energy_eV": {"reaction": "Al(solid) + 3 HBr(g) → AlBr3* + 1.5 H2(g)", "rev-vdW-DF2": -5.19, "r²SCAN+rVV10": -5.39, "optB88-vdW": -5.44, "RPBE": -4.19, "range": "1.25 eV, 25% of their mean size (0.25 eV without RPBE)", "signs": "agree"}, "desorption": {"about": "Whole, by detailed balance with an ideal gas, assuming that every collision sticks with no barrier, on 15 sites a nm². It may react sooner. The adsorbate's atoms vibrate harmonically on a rigid slab, with imaginary modes and those under 50 cm⁻¹ raised to that, which understates the entropy of what is loosely bound.", "°C": [200, 300, 400], "rev-vdW-DF2_zero_point_change_on_adsorbing_eV": 0.0, "free_energy_of_adsorption_at_10_Pa_eV": {"rev-vdW-DF2": [-0.9, -0.65, -0.39], "r²SCAN+rVV10": [-0.97, -0.71, -0.46], "optB88-vdW": [-0.88, -0.63, -0.37], "RPBE": [0.02, 0.28, 0.53]}, "log10_rate_constant_per_s": {"rev-vdW-DF2": [-5.9, -2.0, 0.7], "r²SCAN+rVV10": [-6.6, -2.6, 0.2], "optB88-vdW": [-5.7, -1.9, 0.8], "RPBE": [3.9, 6.1, 7.6], "range": [10.5, 8.7, 7.4], "range_without_RPBE": [0.9, 0.7, 0.6]}}, "in_rev-vdW-DF2": {"bonded": "Al to 4 Al and 1 Ti; Br to 1 Al (×2)", "bonds_to_the_slab_Å": {"Al1–Ti(s)": [2.72], "Al1–Al(s)": [2.96, 2.96, 2.96, 2.96], "Br2–Al(s)": [2.52], "Br4–Al(s)": [2.52]}, "own_bonds_Å": {"Al1–Br2": 2.56, "Al1–Br3": 2.35, "Al1–Br4": 2.56}, "bader_charge_e": -1.2, "bader_charges_e": {"Al1": 1.17, "Br2": -0.8, "Br3": -0.77, "Br4": -0.8}, "work_function_eV": {"clean": 4.3, "with_it": 4.85}, "d_band_centre_of_the_bonded_atoms_when_clean_eV": 1.23, "largest_move_of_a_slab_atom_Å": 0.12, "wavenumbers_cm-1": "14 34 35 62 81 85 116 123 125 243 246 346", "poses_and_their_eV_above_it_on_the_structures_mesh": [["Al to 4 Al and 1 Ti; Br to 1 Al (×2)", 0.0], ["Al to 4 Al and 1 Ti; Br to 1 Al (×3)", 0.01]], "structure_Å": "Al1 0.00 0.00 1.48; Br2 -1.34 1.87 2.61; Br3 1.89 0.00 2.87; Br4 -1.34 -1.87 2.61; Ti(s) -0.06 0.00 -1.24; Al(s) -1.47 -2.18 0.11; Al(s) 1.32 2.15 -0.06; Al(s) 1.32 -2.15 -0.06; Al(s) -1.47 2.17 0.11"}, "run_times": ["a search for a fragment's poses with the learned potential PET-MAD (88 atoms): 271 s on 16 vCPUs (AMD EPYC).", "relaxations with a learned potential, and not DFT (88 atoms): 27 s on one shared H100.", "rev-vdW-DF2 relaxation of a slab, 5 runs (84 to 88 atoms): 22 to 103 s each on 16 vCPUs (AMD EPYC, Intel Xeon).", "rev-vdW-DF2 single point on a slab, with a search for lower electronic states, 4 runs (84 to 88 atoms): 16 to 256 s each on 16 vCPUs (AMD EPYC).", "r²SCAN+rVV10 single point on a slab, with a search for lower electronic states, 2 runs (84 to 88 atoms): 87 to 112 s each on 16 vCPUs (AMD EPYC).", "optB88-vdW single point on a slab, with a search for lower electronic states, 2 runs (84 to 88 atoms): 23 to 58 s each on 16 vCPUs (AMD EPYC, Intel Xeon).", "RPBE single point on a slab, with a search for lower electronic states, 2 runs (84 to 88 atoms): 21 to 31 s each on 16 vCPUs (AMD EPYC).", "rev-vdW-DF2 force constants of an adsorbate by finite differences in the DFT code (88 atoms): 281 s on 16 vCPUs (AMD EPYC)."]}